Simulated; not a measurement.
{"formula": "Rb2Co(H2P2O7)2·2H2O", "space_group": "P-1", "property": "magnetic ground state among collinear orders", "method": {"name": "r²SCAN+U (U = 2.3 eV on Co)", "program": "dft", "known_error": "On oxides and halides with a U in our tests, it told rightly whether a magnet has a net moment or is an antiferromagnet in 158 of 184, missed measured ordered moments by 0.3 μB on average, and gave an order to 10 of 11 that really have none. Its competing phases and elements may have used one too. Put on one zero, their energies agreed within 0.13 meV per atom in nine of ten, but about one magnetic run in fifty ended in another state."}, "notes": ["The moments are spins alone, and a site's is that within a sphere whose radius is about 0.4 of its atom's shortest bond.", "In our tests on oxides, the gap in r²SCAN with a U missed measured ones by 0.5 eV on average, and was about as often too wide as too narrow."], "caution": "Some of these results are doubtful; see the notes after them.", "values": {"magnetic_order": "ferromagnetic", "kind_of_order_is_decided_in_this_method": false, "net_moment_μB_per_formula_unit": 3.0, "magnetisation_T": 0.094, "site_moments_μB": {"Co": 2.65}, "list_of_orders": [{"order": "spins opposed in all of the Co–Co pairs at 6.93 Å, all at 7.41 Å and all at 7.74 Å", "energy_meV_per_magnetic_atom": -0.1}, {"order": "spins opposed in none of the Co–Co pairs at 6.93 Å, all at 7.41 Å and all at 7.74 Å", "energy_meV_per_magnetic_atom": -0.1}, {"order": "spins opposed in none of the Co–Co pairs at 6.93 Å, none at 7.41 Å and all at 7.74 Å", "energy_meV_per_magnetic_atom": -0.1}, {"order": "spins opposed in all of the Co–Co pairs at 6.93 Å, none at 7.41 Å and all at 7.74 Å", "energy_meV_per_magnetic_atom": -0.1}, {"order": "parallel spins", "energy_meV_per_magnetic_atom": 0}]}, "structure": {"cell": {"a": 6.935, "b": 7.41, "c": 7.742, "alpha": 81.1, "beta": 70.73, "gamma": 85.08}, "sites": [["Rb", "2i", 0.4013, 0.7753, 0.2074], ["Co", "1a", 0, 0, 0], ["H", "2i", 0.1217, 0.1856, 0.6477], ["H", "2i", 0.1156, 0.3202, 0.7901], ["H", "2i", 0.2363, 0.4622, 0.041], ["H", "2i", 0.4251, 0.2351, 0.4181], ["P", "2i", 0.1561, 0.2321, 0.2587], ["P", "2i", 0.2602, 0.6932, 0.745], ["O", "2i", 0.0562, 0.2104, 0.7753], ["O", "2i", 0.0856, 0.7339, 0.6463], ["O", "2i", 0.1918, 0.113, 0.1098], ["O", "2i", 0.2356, 0.158, 0.4151], ["O", "2i", 0.2357, 0.4996, 0.8431], ["O", "2i", 0.2465, 0.4247, 0.1709], ["O", "2i", 0.2519, 0.8376, 0.8637], ["O", "2i", 0.4526, 0.707, 0.5687]], "relaxed_in": "r²SCAN+U (U = 2.3 eV on Co)", "starting_structure": "a calculated one from the Materials Project"}, "ground_state": {"method": "r²SCAN+U", "program": "dft", "energy_above_hull_meV_per_atom": 0}, "notes_on_the_results": {"notes": ["By their coarse meshes of k-points, the list's energies can be several meV off.", "The lowest orders that were compared lie within 1 meV per magnetic atom of each other, so in this method the crystal would order only below about 10 K, if at all, unless other pairs of spins couple more strongly.", "The magnetic order is undecided, since the lowest states are too close to rank with confidence. One of them has opposed spins and no net moment, and the values are for another.", "No state is clearly lower than this one, of those found from nine collinear starts. The list's distances and energies, per Co, are from rougher runs with fewer k-points, on the structure relaxed from parallel spins. With the full k-points, and relaxed only where that promised a gain, the best other state lies 0.1 meV per Co lower. That is so slight that parallel spins are shown by convention. The list leaves out further states, from 0.0 up.", "The electrons with a U may settle in several states, and this is the lowest that a search found in this cell."]}}